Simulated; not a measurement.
{"material": "amorphous Ge₂₆Te₆₇Se₇", "family": "infrared chalcogenide glasses", "design": {"base": "Te", "second": "Ge", "second_percent": 26, "third": "Se", "third_percent": 7, "fourth": null, "fourth_percent": 0}, "nominal_atomic_percent": {"Ge": 26.0, "Se": 7.0, "Te": 67.0}, "method": "One cell of this glass, which learned potentials quenched from the melt and DFT then relaxed. One cell's values scatter about the glass's. The melts were cooled under a load, which was chosen to bring six trial glasses near their measured densities. So fast a quench leaves more disorder than a real glass has, and the composition may really crystallise or unmix. VASP then calculated the cells in r²SCAN+rVV10 at one k-point, without spin. A learned potential proposes how the ions follow a strain or a field, and directions in which it slides are pinned. That can leave one cell's modulus a fifth too high. The moduli are Voigt's averages, an upper bound. Neighbours are counted within 0.4 Å of the sum of their covalent radii but not across four-membered rings, and their means are over the atoms. The mean bond length averages each kind of bond's median. The formation energy is from the elements' crystals and molecules, with no correction. The electrons' responses are plain r²SCAN's. The spectrum is of independent electrons on a finer mesh, with the empty bands raised by HSE06's shift. Tauc's line is fitted where α is 100,000 to 400,000 per cm. The index is at 1550 nm, from that spectrum alone. The index leaves out the defects' absorption, below the Tauc gap or under 0.25 eV in r²SCAN. A nearly gapless cell's index can be a fifth from the others'.", "check_against_measurements": {"summary": "Against measurements on chalcogenide films and glasses, this method's mean error, and its root-mean-square error in a change, were: density 3% low and 4% (32 cases, and 1 with no value); Young's modulus 14% low and 20% (32 cases); index 7% high and 11% (18 cases); dielectric constant κ 4% high and 24% (8 cases, and 2 with no value); Tauc gap 22% low and 29% (27 cases). Over amorphous materials of all sorts, they were 1% high and 2% for 50 bond lengths, and 1% high and 13% for 53 coordination numbers. Between like materials the Tauc gap did no better than predicting no change. There were too few cases to judge dielectric constant κ. No formation energy or thermal conductivity was compared.", "properties": {"density": {"bar": "met", "least_change_taken_as_resolved": "10%"}, "Young's modulus": {"bar": "missed, with an error in a change of 20%, against a bar of 13% and 44% for predicting no change", "least_change_taken_as_resolved": "22%"}, "refractive index": {"bar": "missed, with an error in a change of 11%, against a bar of 3.5% and 22% for predicting no change", "least_change_taken_as_resolved": "13%"}, "mean bond length": {"bar": "missed, with an error in a change of 2.7% among films, against a bar of 2% and 22% for predicting no change", "least_change_taken_as_resolved": "4%"}, "mean coordination number": {"bar": "missed, with an error in a change of 13% (15% among films), against a bar of 10% and 69% for predicting no change", "least_change_taken_as_resolved": "17%"}}, "failed": {"Tauc gap, between like materials": "an error in a change of 29%, against a bar of 9% and 24% for predicting no change"}}, "atoms_in_the_cell": {"Ge": 26, "Se": 7, "Te": 67}, "density_g_per_cm3": 5.387, "youngs_modulus_gpa": 15.74, "mean_coordination": 2.6, "mean_bond_length_angstrom": 2.659, "formation_energy_ev_per_atom": 0.047, "refractive_index": 4.056, "tauc_gap_ev": 0.723, "bulk_modulus_gpa": 15.187, "shear_modulus_gpa": 5.929, "hse06_gap_between_levels_at_gamma_ev": 0.355, "failures": ["It gave no response to a field. Its gap in r²SCAN is under 0.25 eV, which is too narrow for a finite field."], "structure_from_the_learned_potential": {"cubic_cell_side_angstrom": 14.96, "positions_angstrom": {"Ge": [[10.569, 3.227, 2.837], [5.168, 0.313, 14.6], [9.143, 7.049, 3.45], [11.44, 7.858, 10.165], [2.317, 6.454, 4.546], [13.685, 1.651, 5.496], [1.004, 13.263, 9.705], [6.939, 3.313, 13.542], [0.169, 9.902, 14.682], [5.928, 12.054, 12.826], [4.324, 0.376, 10.279], [14.748, 11.587, 2.476], [6.174, 14.624, 7.311], [12.502, 14.69, 2.772], [11.151, 7.002, 6.525], [0.074, 6.543, 13.202], [13.024, 0.256, 7.663], [2.958, 13.952, 2.564], [13.382, 11.206, 9.129], [11.86, 14.445, 11.181], [5.757, 1.321, 1.85], [4.078, 7.051, 7.39], [11.104, 10.177, 1.895], [7.87, 8.276, 0.254], [9.902, 11.19, 11.204], [8.238, 2.13, 10.104]], "Se": [[10.231, 13.08, 12.538], [14.374, 13.163, 7.703], [14.375, 7.7, 0.217], [1.666, 10.567, 1.455], [0.462, 5.675, 3.293], [9.302, 2.216, 1.04], [2.982, 8.593, 3.872]], "Te": [[4.654, 2.958, 8.148], [13.16, 11.717, 0.329], [1.195, 2.179, 13.083], [9.154, 2.249, 12.566], [7.389, 10.438, 11.339], [13.587, 10.059, 4.27], [2.585, 5.636, 13.097], [4.653, 2.242, 12.892], [1.655, 10.348, 6.4], [1.665, 9.833, 12.568], [13.004, 4.902, 12.961], [7.173, 5.684, 12.525], [4.286, 4.809, 3.992], [1.705, 6.154, 7.008], [13.869, 12.581, 11.42], [6.678, 4.168, 9.702], [13.547, 1.859, 9.798], [1.43, 1.708, 10.177], [12.76, 4.016, 1.614], [4.308, 9.491, 6.202], [5.974, 6.045, 5.871], [10.526, 14.371, 8.358], [10.868, 0.018, 0.621], [6.434, 12.493, 2.074], [11.106, 7.136, 1.767], [12.833, 5.642, 10.311], [9.745, 8.774, 5.28], [14.265, 1.835, 2.424], [3.614, 1.37, 3.328], [4.303, 12.09, 3.76], [5.687, 8.193, 13.736], [3.098, 13.681, 14.879], [6.528, 1.903, 6.174], [5.335, 11.265, 8.339], [0.119, 14.845, 14.082], [9.395, 5.559, 7.848], [3.797, 12.976, 11.58], [0.047, 8.073, 11.105], [11.075, 1.268, 4.555], [6.846, 7.86, 2.598], [2.033, 1.396, 7.047], [3.522, 6.444, 0.628], [3.536, 14.064, 7.712], [13.467, 3.942, 6.945], [7.304, 14.081, 13.67], [8.926, 7.655, 9.555], [8.89, 4.567, 4.353], [6.768, 3.707, 1.232], [12.053, 12.108, 5.312], [7.556, 14.824, 3.082], [11.533, 9.394, 12.221], [9.111, 10.553, 0.058], [2.711, 4.594, 10.022], [4.838, 10.642, 14.78], [10.594, 11.361, 8.678], [10.041, 12.281, 3.425], [12.677, 5.677, 4.889], [9.284, 6.228, 14.431], [0.603, 13.744, 3.693], [12.518, 1.009, 13.54], [7.016, 14.698, 9.87], [12.88, 8.285, 7.984], [1.748, 10.663, 9.153], [7.176, 12.342, 6.538], [4.392, 6.973, 9.928], [10.365, 2.335, 8.594], [1.972, 4.375, 1.68]]}}, "structure_relaxed_by_dft": {"cubic_cell_side_angstrom": 15.019, "positions_angstrom": {"Ge": [[10.587, 3.504, 2.949], [5.27, 0.333, 14.581], [9.077, 7.494, 3.714], [11.472, 7.756, 10.412], [2.166, 6.437, 4.583], [13.613, 1.948, 5.537], [0.955, 13.285, 9.68], [7.128, 3.353, 13.564], [0.389, 9.918, 14.664], [5.816, 12.04, 12.784], [4.304, 0.38, 10.24], [14.717, 11.863, 2.175], [6.205, 14.818, 7.23], [12.468, 14.875, 2.983], [11.076, 7.064, 6.759], [14.957, 6.553, 13.458], [13.226, 0.551, 7.707], [3.055, 14.005, 2.424], [13.643, 11.435, 8.412], [11.972, 14.277, 11.081], [6.039, 1.097, 1.803], [4.071, 7.152, 7.49], [11.064, 10.602, 1.798], [7.854, 8.431, 0.355], [9.815, 11.131, 11.112], [8.243, 2.033, 10.226]], "Se": [[10.173, 13.102, 12.319], [14.752, 13.699, 7.441], [14.633, 7.808, 0.446], [1.721, 10.894, 1.381], [0.418, 5.37, 3.351], [9.376, 2.471, 1.127], [2.328, 8.585, 3.628]], "Te": [[4.647, 3.105, 8.222], [13.351, 11.619, 14.887], [1.13, 2.174, 13.392], [9.209, 1.994, 12.673], [7.243, 10.46, 11.248], [13.599, 10.378, 4.101], [2.356, 5.456, 13.333], [4.786, 2.377, 12.987], [1.593, 10.11, 5.781], [1.888, 9.568, 12.588], [12.853, 4.959, 13.259], [7.803, 5.71, 12.694], [4.295, 4.879, 4.142], [1.711, 6.167, 7.115], [13.766, 12.239, 11.038], [6.779, 4.162, 9.941], [13.62, 1.877, 10.037], [1.426, 1.878, 10.598], [12.717, 4.012, 1.538], [4.317, 9.542, 6.222], [6.002, 6.206, 5.958], [10.798, 14.413, 8.294], [11.135, 14.405, 0.673], [6.511, 12.495, 2.023], [11.154, 7.792, 2.197], [12.745, 5.464, 10.565], [9.522, 8.917, 5.825], [14.232, 1.757, 2.232], [4.023, 1.206, 3.426], [4.348, 12.145, 3.719], [5.76, 8.087, 13.819], [3.228, 13.742, 14.794], [6.693, 2.07, 6.21], [5.842, 10.966, 8.188], [0.161, 14.582, 13.909], [9.334, 5.412, 8.011], [3.738, 12.954, 11.459], [0.001, 7.999, 11.266], [10.985, 1.536, 4.646], [6.806, 8.25, 2.737], [2.293, 1.714, 6.916], [3.635, 5.734, 0.802], [3.53, 14.365, 7.656], [13.401, 4.154, 7.05], [7.283, 14.073, 13.523], [8.927, 7.491, 9.772], [8.884, 4.919, 4.396], [7.053, 3.582, 1.272], [11.946, 12.23, 5.312], [7.97, 14.704, 2.905], [11.199, 9.315, 12.466], [9.03, 10.738, 14.985], [2.847, 4.615, 10.153], [4.751, 10.533, 14.708], [10.446, 11.321, 8.625], [9.616, 11.866, 3.827], [12.744, 5.981, 5.037], [9.502, 6.461, 14.874], [0.595, 14.043, 3.381], [12.59, 0.583, 13.639], [6.982, 14.691, 9.808], [12.854, 8.315, 8.229], [1.341, 10.761, 8.765], [7.251, 12.541, 6.389], [4.517, 7.037, 10.015], [10.386, 2.287, 8.724], [2.076, 3.843, 2.087]]}}, "run_times": ["melt and quench on a learned NEP in LAMMPS, and an anneal on PET-MAD-S 1.6, 6 runs (100 atoms): 643 to 1,117 s each on 4 vCPUs (AMD EPYC, Intel Xeon).", "r²SCAN+rVV10 relaxation in VASP, 6 runs (100 atoms): 494 to 1,484 s each on 16 vCPUs (AMD EPYC, Intel Xeon).", "r²SCAN response to a field in VASP, 3 runs (100 atoms): 1,727 to 3,842 s each on 16 vCPUs (Intel Xeon).", "r²SCAN+rVV10 elastic constants in VASP, 6 runs (100 atoms): 860 to 1,479 s each on 16 vCPUs (AMD EPYC, Intel Xeon).", "HSE06 levels in VASP, 4 runs (100 atoms): 241 to 479 s each on 16 vCPUs (AMD EPYC).", "r²SCAN optical spectrum in VASP, 4 runs (100 atoms): 521 to 774 s each on 16 vCPUs (AMD EPYC).", "r²SCAN response to a field in VASP, with no result: 124 s on 16 vCPUs (AMD EPYC).", "r²SCAN+rVV10 force constants in VASP, 2 runs (100 atoms): 530 to 587 s each on 16 vCPUs (AMD EPYC, Intel Xeon)."]}